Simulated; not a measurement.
{"conductor": "Nb (bcc)", "boundary": "Σ51 (1 1 10)[1-10] symmetric tilt boundary", "disorientation_deg": 16.1, "series": ["The resistance of grain boundaries in Nb (bcc): symmetric tilt about [1-10]", "The resistance of the Σ51 (1 1 10)[1-10] symmetric tilt boundary in cubic conductors"], "method": "Landauer transmission at zero bias between two semi-infinite perfect crystals, from plane-wave PAW DFT in our DFT code, in r²SCAN, PBEsol and LAK (the meta-GGA of Lebeda, Aschebrock and Kümmel), all on one structure. The junction's potential comes from a slab of 167 atoms, with about 15 Å or more of each crystal, k-points that span 38 Å or more, a Gaussian smearing of 0.1 eV and no search for lower electronic states. Each crystal's potential comes from a bulk run of its own. The plane waves fade out smoothly around 330 eV in r²SCAN, 300 eV in PBEsol and 570 eV in LAK. The conductance per area, G, is averaged over the electrons' energies at 300 K, with the atoms at rest, and is summed over 282 inequivalent k-points in r²SCAN, which the program refined. With G₁ and G₂ the perfect crystals' ballistic conductances, the specific resistance is 1/G − (1/G₁ + 1/G₂)/2, a formula that takes the arriving electrons' directions to be randomised. 1 fΩ m² is 10⁻¹⁵ Ω m². In r²SCAN, PBEsol and LAK we left out the program's second self-consistent run, at 300 K and on refined k-points.", "structure_found_by": "The clean boundary is flat, ordered and at 0 K. 929 trials on interatomic potentials, ranked by the learned potential PET-MAD, proposed its forms. r²SCAN relaxed the best in a periodic bicrystal, whose boundaries are about 13 Å apart, and this is the lowest that ended soundly, or the simplest that ties with it. It was then set between two perfect crystals at r²SCAN's lattice, which were held at the offset of that bicrystal's grains, and r²SCAN relaxed the 25 Å between them again, in a slab with about 7 Å or more of each.", "tests": "On 15 ordered grain boundaries in 11 conductors, 25 Å of each crystal in the slab changed the resistance by at most 0.5%. Relaxing a region about 10 Å thicker around each of those boundaries changed its resistance by at most 2%. As a second code, SIESTA with TBtrans repeated 200 of our smaller ordered boundaries in PBEsol, on the same structures and by the same formula. Of those, 95 had a guest, and 183 were drawn at random. It gave no result on 2 more. Our DFT code's whole resistance differed from SIESTA's by a median 1.3%, and by at most 20%.", "lab_check": "This method missed its lab check. As a share of what measured polycrystals show for each boundary crossed, which is itself uncertain by up to twofold, the median resistance of clean coincidence boundaries was about 90% in Al, 20% in Cu and 20% in Ni. Against less certain measurements it was about 50% in Au and 80% in Mo. Aluminium's coherent twin resisted 9 times as much as in its one measurement, in each of two programs. Earlier studies by this method missed too, as real boundaries in bulk metals resisted more than the calculated ones.", "results": {"r²SCAN": {"specific_resistance_fOhm_m2": 0.539, "conductance_per_fOhm_m2": 0.9466, "perfect_crystal's_ballistic_conductance_per_fOhm_m2": 1.93, "percent_of_channels_reflected": 51.0, "program's_estimate_of_the_k_sum's_error_in_the_conductance_percent": 0.7}, "PBEsol": {"specific_resistance_fOhm_m2": 0.523, "conductance_per_fOhm_m2": 0.9658, "perfect_crystal's_ballistic_conductance_per_fOhm_m2": 1.95, "percent_of_channels_reflected": 50.5, "program's_estimate_of_the_k_sum's_error_in_the_conductance_percent": 0.7}, "LAK": {"specific_resistance_fOhm_m2": 0.558, "conductance_per_fOhm_m2": 0.9242, "perfect_crystal's_ballistic_conductance_per_fOhm_m2": 1.91, "percent_of_channels_reflected": 51.5, "program's_estimate_of_the_k_sum's_error_in_the_conductance_percent": 0.7}}, "range_across_methods_as_percent_of_their_mean": 6.4, "resistivity_that_one_such_boundary_across_a_line_every_10_nm_would_add_uOhm_cm": {"r²SCAN": 5.39, "PBEsol": 5.23, "LAK": 5.58}, "copper_calculated_likewise": {"boundary": "Σ5 (210)[001] symmetric tilt boundary", "specific_resistance_fOhm_m2": {"r²SCAN": 0.142, "PBEsol": 0.14, "LAK": 0.146}, "this_boundary's_over_that": {"r²SCAN": 3.8, "PBEsol": 3.7, "LAK": 3.8}}, "the_boundary": {"about": "In r²SCAN, for the clean boundary in the periodic bicrystal. A bond joins atoms within 3.99 Å. An atom is disturbed if its neighbours lie, as a root mean square, over a tenth of the shortest bond from their places in either grain.", "lattice_constants_A": [3.303, 3.303, 3.303], "energy_J_m2": 0.807, "excess_volume_A3_per_A2": 0.05, "repeat's_area_A2": 55.1, "the_boundary's_plane_is": "no mirror or glide plane", "disturbed_atoms_per_nm2": 30.8, "net_bonds_missing_per_nm2": 0.0, "shortest_distances_A": {"bicrystal": {"Nb–Nb": 2.57}, "bulk": {"Nb–Nb": 2.86}}}, "its_electrons": {"method": "r²SCAN", "percent_reflected_at_0.15_eV_below_the_Fermi_level_at_it_and_0.15_eV_above": [54, 51, 50], "least_and_most_Bader_charge_e": {"between_the_crystals": {"Nb": [-0.16, 0.06]}, "in_the_lower_crystal": {"Nb": -0.01}}}, "structure": {"repeat_in_the_plane_A": [[4.6718, 0.0, 0.0], [0.0, 11.7956, 0.0]], "lower_crystal": {"fills_the_heights_below_A": 0.517, "vectors_A": [[-4.6718, 0.0, 0.0], [0.0, -11.7956, 0.0], [2.3359, 2.3129, 0.3271]], "atoms_A": [["Nb", 2.994, 4.741, 6.241]]}, "atoms_between_A": [["Nb", 0.655, 0.808, 0.687], ["Nb", 2.992, 3.119, 0.996], ["Nb", 0.661, 5.427, 1.324], ["Nb", 2.997, 7.739, 1.649], ["Nb", 0.661, 10.06, 1.984], ["Nb", 2.992, 0.572, 2.323], ["Nb", 0.654, 2.878, 2.641], ["Nb", 2.99, 5.178, 2.956], ["Nb", 0.657, 7.498, 3.278], ["Nb", 3.002, 9.821, 3.611], ["Nb", 0.667, 0.323, 3.971], ["Nb", 2.989, 2.627, 4.287], ["Nb", 0.64, 4.927, 4.593], ["Nb", 2.979, 7.257, 4.907], ["Nb", 0.666, 9.581, 5.233], ["Nb", 3.013, 0.086, 5.614], ["Nb", 0.661, 2.379, 5.94], ["Nb", 2.968, 4.669, 6.216], ["Nb", 0.629, 7.023, 6.524], ["Nb", 2.985, 9.339, 6.863], ["Nb", 0.676, 11.64, 7.258], ["Nb", 3.021, 2.136, 7.607], ["Nb", 0.665, 4.422, 7.843], ["Nb", 2.97, 6.789, 8.14], ["Nb", 0.582, 9.099, 8.488], ["Nb", 2.953, 11.419, 8.883], ["Nb", 0.747, 1.921, 9.293], ["Nb", 3.117, 4.183, 9.464], ["Nb", 0.702, 6.562, 9.731], ["Nb", 2.771, 8.877, 10.132], ["Nb", 0.441, 11.201, 10.481], ["Nb", 3.235, 1.707, 11.046], ["Nb", 0.96, 3.995, 11.107], ["Nb", 3.234, 6.322, 11.288], ["Nb", 0.177, 8.712, 11.886], ["Nb", 2.473, 10.924, 12.041], ["Nb", 1.168, 1.649, 12.809], ["Nb", 1.168, 6.129, 12.809], ["Nb", 3.504, 3.926, 12.809], ["Nb", 4.534, 10.924, 13.577], ["Nb", 2.159, 8.712, 13.733], ["Nb", 3.774, 6.322, 14.33], ["Nb", 1.376, 3.995, 14.512], ["Nb", 3.772, 1.707, 14.573], ["Nb", 1.895, 11.201, 15.138], ["Nb", 4.237, 8.877, 15.486], ["Nb", 1.634, 6.562, 15.888], ["Nb", 3.891, 4.183, 16.154], ["Nb", 1.589, 1.921, 16.325], ["Nb", 4.055, 11.419, 16.735], ["Nb", 1.754, 9.099, 17.13], ["Nb", 4.038, 6.789, 17.479], ["Nb", 1.67, 4.422, 17.775], ["Nb", 3.987, 2.136, 18.011], ["Nb", 1.66, 11.64, 18.36], ["Nb", 4.023, 9.339, 18.756], ["Nb", 1.707, 7.023, 19.095], ["Nb", 4.04, 4.669, 19.402], ["Nb", 1.674, 2.379, 19.678], ["Nb", 3.995, 0.086, 20.004], ["Nb", 1.67, 9.581, 20.385], ["Nb", 4.028, 7.257, 20.711], ["Nb", 1.696, 4.927, 21.026], ["Nb", 4.019, 2.627, 21.331], ["Nb", 1.669, 0.323, 21.647], ["Nb", 4.006, 9.821, 22.008], ["Nb", 1.679, 7.498, 22.34], ["Nb", 4.018, 5.178, 22.663], ["Nb", 1.682, 2.878, 22.978], ["Nb", 4.016, 0.572, 23.295], ["Nb", 1.675, 10.06, 23.635], ["Nb", 4.011, 7.739, 23.97], ["Nb", 1.675, 5.427, 24.294], ["Nb", 4.015, 3.119, 24.622], ["Nb", 1.681, 0.808, 24.931]], "upper_crystal": {"fills_the_heights_above_A": 25.101, "vectors_A": [[4.6718, 0.0, 0.0], [0.0, 11.7956, 0.0], [-2.3359, -2.3129, 0.3271]], "atoms_A": [["Nb", 1.678, 7.054, 19.05]]}}, "run_times": ["r²SCAN relaxation between two leads, in our DFT code (117 atoms): 577 s on 32 vCPUs (Intel Xeon).", "r²SCAN transmission in our DFT code (167 atoms): 238 s on one H100.", "PBEsol transmission in our DFT code (167 atoms): 151 s on one H100.", "LAK transmission in our DFT code (167 atoms): 222 s on one H100."]}